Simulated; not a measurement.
{"material": "amorphous C₅₄Si₂₈N₁₈ at 2.683 g/cm³", "family": "covalent amorphous films", "design": {"base": "C", "second": "N", "second_percent": 18, "third": "Si", "third_percent": 28, "fourth": null, "fourth_percent": 0, "packing": 90}, "nominal_atomic_percent": {"C": 54.0, "N": 18.0, "Si": 28.0}, "method": "Learned potentials (NEPs) cooled 6 melts of about 100 atoms (starting temperature 3900 to 4400 K) at 8.6 to 38 K/ps, at the design's density. Of several coolings of each, the amorphous one of lowest energy was annealed by the learned potential PET-MAD. The amorphous ones were 4 from NEP89. r²SCAN+rVV10 then relaxed each glass's atoms at 0 K. Springs hindered gas molecules from forming while it was hot, and where there is Si they also hinder any O from bonding to C or H. The density is an input. So fast a quench leaves far more dangling bonds than a real film has, and the composition may really crystallise or unmix. VASP then calculated the cells in r²SCAN+rVV10 at one k-point, without spin. A learned potential proposes how the ions follow a strain or a field, and directions in which it slides are pinned. That can leave one cell's modulus a fifth too high. The moduli are Voigt's averages, an upper bound. Neighbours are counted within 0.4 Å of the sum of their covalent radii but not across four-membered rings, and their means are over the atoms other than hydrogen. The mean bond length averages each kind of bond's median, and leaves out bonds to hydrogen. The formation energy is from the elements' crystals and molecules, with no correction. The electrons' responses are plain r²SCAN's. The spectrum is of independent electrons on a finer mesh, with the empty bands raised by HSE06's shift. The index is at 633 nm, from ε∞ in a finite field, with that spectrum's dispersion.", "check_against_measurements": {"summary": "Against measurements on deposited films, at their measured densities, this method's mean error, and its root-mean-square error in a change, were: Young's modulus 15% high and 31% (9 cases, and 4 with no value); index 31% high and 76% (10 cases, and 7 with no value); dielectric constant κ 4% low and 23% (13 cases, and 1 with no value). Over amorphous materials of all sorts, they were 1% high and 2% for 50 bond lengths, and 1% high and 13% for 53 coordination numbers. The index did no better than predicting no change. No formation energy or thermal conductivity was compared.", "properties": {"Young's modulus": {"bar": "missed, with an error in a change of 31%, against a bar of 22% and 143% for predicting no change", "least_change_taken_as_resolved": "37%"}, "dielectric constant κ": {"bar": "missed, with an error in a change of 23%, against a bar of 15% and 40% for predicting no change", "least_change_taken_as_resolved": "27%"}, "mean bond length": {"bar": "missed, with an error in a change of 2.7% among films, against a bar of 2% and 22% for predicting no change", "least_change_taken_as_resolved": "4%"}, "mean coordination number": {"bar": "missed, with an error in a change of 13% (15% among films), against a bar of 10% and 69% for predicting no change", "least_change_taken_as_resolved": "17%"}}, "failed": {"refractive index": "an error in a change of 76%, against a bar of 3.5% and 18% for predicting no change"}}, "density_g_per_cm3": {"mean": 2.683, "standard_error": 0.0, "cells": 4}, "youngs_modulus_gpa": {"mean": 272.126, "standard_error": 1.389, "cells": 4}, "mean_coordination": {"mean": 3.435, "standard_error": 0.017, "cells": 4}, "mean_bond_length_angstrom": {"mean": 1.705, "standard_error": 0.004, "cells": 4}, "formation_energy_ev_per_atom": {"mean": 0.024, "standard_error": 0.018, "cells": 4}, "pressure_gpa": {"mean": -4.006, "standard_error": 0.63, "cells": 4}, "neighbours": {"C": {"C": {"number": 2.352, "median_distance_angstrom": 1.467}, "Si": {"number": 0.954, "median_distance_angstrom": 1.909}}, "N": {"C": {"number": 0.056, "median_distance_angstrom": 1.395}, "Si": {"number": 2.931, "median_distance_angstrom": 1.76}}, "Si": {"C": {"number": 1.839, "median_distance_angstrom": 1.909}, "N": {"number": 1.884, "median_distance_angstrom": 1.76}, "Si": {"number": 0.214, "median_distance_angstrom": 2.344}}}, "notes_on_the_results": {"remarks": ["2 of the 6 melts ended with crystallites or stacked layers, and are left out.", "Cell 1 gave no response to a field. Its gap in r²SCAN is under 0.25 eV, which is too narrow for a finite field.", "Cell 2 gave no response to a field. Its ε∞ was very uneven or far too large, as a level in the gap can make it, and is left out.", "Cell 3 gave no response to a field. The electrons didn't reach self-consistency.", "HSE06's highest filled and lowest empty levels at Γ, which may be a defect's, lie 0.47, 0.66, 1.12 eV apart in the cells. It puts the six levels on each side of the gap 0.60 eV further apart, on average, than r²SCAN does."]}, "run_times": ["melt and quenches on learned NEPs in LAMMPS, and an anneal on PET-MAD-S 1.6, 6 runs (100 atoms): 5,370 to 5,558 s each on 4 vCPUs (AMD EPYC).", "r²SCAN+rVV10 relaxation in VASP, 4 runs (100 atoms): 353 to 872 s each on 16 vCPUs (AMD EPYC, Intel Xeon).", "r²SCAN response to a field in VASP, with no result, 2 runs: 46 to 2,976 s each on 16 vCPUs (AMD EPYC).", "r²SCAN+rVV10 elastic constants in VASP, 4 runs (100 atoms): 578 to 1,001 s each on 16 vCPUs (AMD EPYC, Intel Xeon).", "HSE06 levels in VASP, 3 runs (100 atoms): 48 to 136 s each on 16 vCPUs (AMD EPYC, Intel Xeon).", "r²SCAN optical spectrum in VASP, 3 runs (100 atoms): 269 to 655 s each on 16 vCPUs (AMD EPYC).", "r²SCAN response to a field in VASP (100 atoms): 1,437 s on 16 vCPUs (AMD EPYC).", "r²SCAN+rVV10 force constants in VASP (100 atoms): 682 s on 16 vCPUs (AMD EPYC)."]}